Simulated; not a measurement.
{"what": "The passage of one Sr atom through monolayer h-BN with a four-atom hole (one N and its three neighbours).", "series": ["Metals through monolayer h-BN with a four-atom hole (one N and its three neighbours) (the metal changes)", "Sr through openings in monolayer h-BN (the opening changes)"], "method": "Plane-wave PAW DFT in our DFT code, with a smooth cutoff about 510 eV, Gaussian smearing of 0.01 eV, a dipole correction and a search for lower electronic states at each minimum and top. Structures, and every value that names no other method, are from r²SCAN+rVV10 on Γ alone, at its own lattice constant. The values of HSE06+rVV10, rev-vdW-DF2, RPBE are single points at those structures, and not their own minima or saddles. HSE06's rVV10 has our DFT code's own fitted damping. RPBE has no dispersion. The periodic cell is neutral, with one guest, and the sheet free-standing, with no substrate, metal film or field. Energies are static, with no zero-point or thermal terms, and with collinear spin and no spin–orbit coupling.", "search": "The learned potential PET-MAD-S 1.6 proposed the structures: it dropped the atom on up to ten spots of each face (or of one, where they're alike) and put it at 16 random places in the sheet, all within 3.1 Å of the defect's middle. The minima and tops given here were then relaxed in r²SCAN+rVV10, with every atom free and the cell fixed, the tops by a climbing elastic band. The atom was also dropped into the widest channel in r²SCAN+rVV10 itself. The path is the lowest over all those hops, which may be joined through copies by symmetry. Hops that looked far lower than the highest weren't climbed. No path was tried on which the atom stays behind in place of one of the sheet's, so a lower route may exist.", "lab_check": "The barriers are unchecked, as we found no measured one for a metal's passage through a known opening. Against related measurements, mostly on supported sheets or bulk crystals, r²SCAN+rVV10 missed two of our marks. Taking a top under the free atom's energy plus 0.3 eV as passable, it gave 4 of 5 reported outcomes (3 of them inferred with DFT's help), but not the only one that was blocked, Au at bilayer silica. For K on graphene it gave a binding 46% (0.46 eV) stronger, and a height just over 7% lower, than those on graphite, against marks of 25% and 7%. It met our marks on 6 bond lengths in graphene's holes (1.2% off on average; 4 are EXAFS fits of N-doped carbon powders) and on adatoms' sites and magnetism (5 of 6 right, but not Co's site).", "known_errors": "The search can miss a lower path or minimum. A second one, with other random starts and twice the effort, moved 5 of 58 random cases' barriers by over 0.1 eV: one down by 0.4 eV (53%), and four up by 8 to 14%. Another learned potential led DFT to a barrier over 0.1 eV lower in 2 of 27 (by 4 to 5%), and to such a deeper minimum in 1 of 28 (by 7% of its binding). Cells about twice as large moved 10 barriers by 0.05 eV on average (1.5% of their mean, but 45% of the smallest), and their binding energies by up to 7%, though the cases that depend most on the k-mesh weren't among them. In 4 cases VASP, on the same structures, differed by up to 0.02 eV in the barrier (at most 8%) and up to 0.13 eV in the binding energy (29% of that one).", "definitions": "A minimum counts if the guest has pulled none of the sheet's atoms from its place and lies within 3.9 Å of the defect's axis, or else only where no other was found. A landing is the lowest such one that an atom dropped from that side relaxed into, which can lie within the sheet, or at which the proposed paths stopped at over 0.5 Å from the middle on that side, if the way from there has the same top. A barrier is the path's top over that landing, so it leaves out the energy to get away again afterwards. The binding energy is the free atom's and the empty sheet's, less that of the deepest minimum that counts, which needn't lie on the path. A height is over the sheet's middle plane, as that lies about the atom. The solid metal is fcc Sr.", "empty_sheet": {"cell": "B33N35", "unstrained_lattice_constant_A": 2.499, "faces_are_alike": true, "widest_straight_channel_radius_to_the_nuclei_A": 2.3, "buckling_A": 0.0, "cell_moment_muB": {"r²SCAN+rVV10": 0.0, "HSE06+rVV10": 0.0, "rev-vdW-DF2": 0.0, "RPBE": 0.0}, "highest_filled_and_lowest_empty_level_from_the_upper_vacuum_eV": {"r²SCAN+rVV10": [-5.93, -3.62], "HSE06+rVV10": [-6.51, -3.04]}, "about": "This is the lowest form that was found from starts near the plain cut. One whose atoms have hopped to other sites could be lower.", "largest_move_as_the_opening_relaxed_A": 0.48}, "free_atom_moment_muB": {"r²SCAN+rVV10": 0.0, "HSE06+rVV10": 0.0, "rev-vdW-DF2": 0.0, "RPBE": 0.0}, "outcome": "In r²SCAN+rVV10 the opening holds the atom 8.9 eV more tightly than the perfect sheet does, so getting away costs more than passing.", "energies": {"binding_energy_eV": {"r²SCAN+rVV10": 9.16, "HSE06+rVV10": 8.51, "rev-vdW-DF2": 7.63, "RPBE": 6.64}, "top_over_the_free_atom_eV": {"r²SCAN+rVV10": -9.05, "HSE06+rVV10": -8.4, "rev-vdW-DF2": -7.57, "RPBE": -6.57}, "top_over_the_deepest_minimum_eV": {"r²SCAN+rVV10": 0.11, "HSE06+rVV10": 0.11, "rev-vdW-DF2": 0.06, "RPBE": 0.07}, "deepest_minimum_over_the_solid_metal_eV": {"r²SCAN+rVV10": -7.18}, "top_over_the_solid_metal_eV": {"r²SCAN+rVV10": -7.07}, "deepest_minimum_over_an_adatom_on_the_perfect_sheet_eV": {"r²SCAN+rVV10": -8.94, "HSE06+rVV10": -8.27, "rev-vdW-DF2": -7.4, "RPBE": -6.78}, "top_over_an_adatom_on_the_perfect_sheet_eV": {"r²SCAN+rVV10": -8.83, "HSE06+rVV10": -8.16, "rev-vdW-DF2": -7.34, "RPBE": -6.71}}, "landing_from_above": {"height_A": 0.53, "nearest_neighbours_A": {"N": [2.57, 2.57, 2.59, 2.59, 2.62, 2.62], "B": [2.88, 2.92, 2.92]}, "guest_hirshfeld_moment_muB": 0.0, "guest_bader_charge_e": 1.65, "largest_move_of_a_sheet_atom_A": 0.53, "cell_moment_muB": {"r²SCAN+rVV10": 0.0, "HSE06+rVV10": 2.0, "rev-vdW-DF2": 2.0, "RPBE": 0.0}, "highest_filled_and_lowest_empty_level_from_the_upper_vacuum_eV": {"r²SCAN+rVV10": [-5.71, -5.05], "HSE06+rVV10": [-6.21, -4.85]}}, "deepest_minimum": {"height_A": 0.51, "nearest_neighbours_A": {"N": [2.58, 2.58, 2.58, 2.58, 2.59, 2.59], "B": [2.9, 2.9, 2.96]}, "guest_hirshfeld_moment_muB": 0.06, "guest_bader_charge_e": 1.64, "largest_move_of_a_sheet_atom_A": 0.61, "cell_moment_muB": {"r²SCAN+rVV10": 4.0, "HSE06+rVV10": 4.0, "rev-vdW-DF2": 4.0, "RPBE": 4.0}, "highest_filled_and_lowest_empty_level_from_the_upper_vacuum_eV": {"r²SCAN+rVV10": [-5.71, -5.25], "HSE06+rVV10": [-6.22, -5.07]}}, "top_of_the_path": {"height_A": 0.53, "nearest_neighbours_A": {"N": [2.57, 2.57, 2.59, 2.59, 2.62, 2.62], "B": [2.88, 2.92, 2.92]}, "guest_hirshfeld_moment_muB": 0.0, "guest_bader_charge_e": 1.65, "largest_move_of_a_sheet_atom_A": 0.53, "cell_moment_muB": {"r²SCAN+rVV10": 0.0, "HSE06+rVV10": 2.0, "rev-vdW-DF2": 2.0, "RPBE": 0.0}, "highest_filled_and_lowest_empty_level_from_the_upper_vacuum_eV": {"r²SCAN+rVV10": [-5.71, -5.05], "HSE06+rVV10": [-6.21, -4.85]}, "energy_of_bending_the_sheet_alone_eV": 0.48}, "path": {"about": "From above to below, in r²SCAN+rVV10. Energies count from the landing from above, and the images' include the smearing's entropy.", "steps": [{"minimum_eV": 0.0, "height_A": 0.53, "nearest_neighbours_A": {"N": [2.57, 2.57, 2.59, 2.59, 2.62, 2.62], "B": [2.88, 2.92, 2.92]}}, {"hop": "climbed", "top_eV": -0.01, "images_height_A": [0.51, 0.03, -0.27, -0.48, -0.53], "images_eV": [-0.11, -0.08, -0.08, 0.0, 0.0], "images_cell_moment_muB": [4.0, 4.0, 4.0, 0.0, 0.0]}, {"minimum_eV": 0.0, "height_A": -0.53, "nearest_neighbours_A": {"N": [2.57, 2.57, 2.59, 2.59, 2.62, 2.62], "B": [2.88, 2.92, 2.92]}}], "crosses_this_far_from_the_axis_A": 0.0}, "structures": {"about": "Cartesian positions in Å, from r²SCAN+rVV10, of the guest and of 24 of the sheet's atoms about its way.", "cell": [[14.996, 0.0, 0.0], [-7.498, 12.987, 0.0], [0.0, 0.0, 14.0]], "empty": ["B -2.51 2.80 0.00", "N -1.40 1.83 0.00", "N -2.48 4.26 0.00", "B 1.17 -3.57 0.00", "N 0.89 -2.13 0.00", "N 2.29 0.29 0.00", "B 0.00 2.41 0.00", "N 1.40 1.83 0.00", "N 0.00 4.07 0.00", "B 2.09 -1.20 0.00", "N 3.52 -2.03 0.00", "B 3.68 0.77 0.00", "N 4.93 0.02 0.00", "B 2.51 2.80 0.00", "N 3.78 2.18 0.00", "N 2.48 4.26 0.00", "N -3.52 -2.03 0.00", "B -3.68 0.77 0.00", "N -2.29 0.29 0.00", "N -3.78 2.18 0.00", "B -1.17 -3.57 0.00", "N 0.00 -4.37 0.00", "B -2.09 -1.20 0.00", "N -0.89 -2.12 0.00"], "landing_from_above": ["Sr 0.00 0.02 0.62", "B -2.51 2.88 0.08", "N -1.27 2.23 0.27", "N -2.50 4.33 0.05", "B 1.24 -3.62 0.11", "N 1.31 -2.22 0.30", "N 2.50 0.00 -0.07", "B 0.00 2.87 0.15", "N 1.27 2.23 0.27", "N 0.00 4.34 0.08", "B 2.47 -1.40 0.02", "N 3.74 -2.17 -0.01", "B 3.72 0.72 -0.09", "N 4.99 0.00 -0.11", "B 2.51 2.88 0.07", "N 3.75 2.17 -0.06", "N 2.50 4.33 0.04", "N -3.74 -2.17 -0.01", "B -3.72 0.72 -0.08", "N -2.50 0.00 -0.06", "N -3.75 2.17 -0.05", "B -1.24 -3.62 0.11", "N 0.00 -4.34 0.04", "B -2.47 -1.40 0.03", "N -1.31 -2.22 0.30"], "deepest_minimum": ["Sr 0.00 -0.01 0.60", "B -2.49 2.87 -0.01", "N -1.25 2.17 -0.03", "N -2.50 4.33 -0.08", "B 1.24 -3.59 -0.02", "N 1.28 -2.19 0.09", "N 2.57 -0.03 0.42", "B 0.00 2.88 -0.07", "N 1.25 2.17 -0.04", "N 0.00 4.34 -0.11", "B 2.48 -1.44 0.14", "N 3.76 -2.17 0.05", "B 3.75 0.73 0.18", "N 5.01 0.00 0.12", "B 2.49 2.87 -0.02", "N 3.75 2.17 0.05", "N 2.50 4.33 -0.08", "N -3.76 -2.17 0.05", "B -3.75 0.73 0.19", "N -2.57 -0.03 0.43", "N -3.75 2.17 0.06", "B -1.24 -3.59 -0.02", "N 0.00 -4.34 -0.07", "B -2.48 -1.44 0.15", "N -1.28 -2.19 0.10"], "top_of_the_path": ["Sr 0.00 0.02 0.62", "B -2.51 2.88 0.08", "N -1.27 2.23 0.27", "N -2.50 4.33 0.05", "B 1.24 -3.62 0.11", "N 1.31 -2.22 0.30", "N 2.50 0.00 -0.07", "B 0.00 2.87 0.15", "N 1.27 2.23 0.27", "N 0.00 4.34 0.08", "B 2.47 -1.40 0.02", "N 3.74 -2.17 -0.01", "B 3.72 0.72 -0.09", "N 4.99 0.00 -0.11", "B 2.51 2.88 0.07", "N 3.75 2.17 -0.06", "N 2.50 4.33 0.04", "N -3.74 -2.17 -0.01", "B -3.72 0.72 -0.08", "N -2.50 0.00 -0.06", "N -3.75 2.17 -0.05", "B -1.24 -3.62 0.11", "N 0.00 -4.34 0.04", "B -2.47 -1.40 0.03", "N -1.31 -2.22 0.30"]}, "run_times": ["relaxation with r²SCAN+rVV10 in our DFT code (2 atoms): 4 s on 8 vCPUs (AMD EPYC).", "starting structures, relaxed by the learned potential PET-MAD-S 1.6 (68 atoms): 63 s on 4 vCPUs (AMD EPYC).", "r²SCAN+rVV10 relaxations in our DFT code, with searches for lower electronic states, 22 runs (68 to 69 atoms): 26 to 556 s each on 16 vCPUs (AMD EPYC, Intel Xeon).", "a search for resting places and paths, by the learned potential PET-MAD-S 1.6 (69 atoms): 192 s on 8 vCPUs (AMD EPYC).", "r²SCAN+rVV10 climbing elastic band in our DFT code, with a search for lower electronic states at its top (69 atoms): 936 s on 16 vCPUs (AMD EPYC).", "single points in our DFT code, with searches for lower electronic states, by r²SCAN+rVV10, rev-vdW-DF2, RPBE, 4 runs (1 to 69 atoms): 54 to 873 s each on 16 vCPUs (AMD EPYC, Intel Xeon).", "HSE06+rVV10 single point in our DFT code, started from r²SCAN+rVV10's, with searches for lower electronic states, 2 runs (69 atoms): 30 to 40 s each on one H100.", "single points in our DFT code, with searches for lower electronic states, by r²SCAN+rVV10 (68 atoms): 141 s on 16 vCPUs (Intel Xeon).", "HSE06+rVV10 single point in our DFT code, started from r²SCAN+rVV10's, with searches for lower electronic states, 2 runs (1 to 68 atoms): 14 to 16 s each on one H200.", "r²SCAN+rVV10 relaxation of the solid metal in our DFT code (1 atoms): 63 s on 8 vCPUs (AMD EPYC)."]}